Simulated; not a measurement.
{"formula": "La4FeSb2Se10", "space_group": "Pbcm", "property": "a calculation that gave no result", "of": "relaxed structure and ground state", "method": {"name": "rVV10", "program": "VASP 6.6.1", "in_general": "The crystal is relaxed with density functional theory in VASP, a plane-wave PAW code, using rVV10, a nonlocal van der Waals functional, with spin. DFT starts from a learned potential's guess (PET-MAD or PET-OMat) where that lies near the starting structure, and from the starting structure too where the guess goes far. A few collinear magnetic orders are tried wherever a moment survives, and the relaxation keeps the starting symmetry unless such an order lowers it. All this is at 0 K, for perfectly ordered crystals, without zero-point energy, spin–orbit coupling or a Hubbard U. VASP gives the energies, forces and stresses, and our own optimiser moves the atoms and the cell, with the stress corrected for the finite cutoff."}, "notes": ["Its times may leave out other runs that it had begun."], "structure": {"relaxed_in": null, "starting_structure": "a measured one from the Crystallography Open Database", "before_relaxation": {"space_group": "Pbcm", "cell": {"a": 15.596, "b": 7.869, "c": 13.96}, "sites": [["La", "4c", 0.1208, 0.25, 0], ["La", "4c", 0.6236, 0.25, 0], ["La", "4d", 0.188, 0.6262, 0.25], ["La", "4d", 0.4354, 0.371, 0.25], ["Fe", "4c", 0.3764, 0.25, 0], ["Sb", "4d", 0.034, 0.9507, 0.25], ["Sb", "4d", 0.2842, 0.0493, 0.25], ["Se", "4d", 0.1292, 0.2439, 0.25], ["Se", "4d", 0.3706, 0.7579, 0.25], ["Se", "8e", 0.0444, 0.5813, 0.1029], ["Se", "8e", 0.207, 0.5836, 0.6026], ["Se", "8e", 0.2885, 0.0756, 0.6027], ["Se", "8e", 0.4652, 0.0824, 0.1061]]}}, "notes_on_the_results": {"notes": ["It was stopped before it finished."]}, "run_times": {"this_calculation": ["The learned potential PET-OMat, first guess at the structure, which DFT may not use (68 atoms): 9 s on 4 vCPUs (AMD EPYC).", "VASP, rVV10 single point (68 atoms, 4 k-points, spin-polarised, light settings): 75 min on 32 vCPUs (AMD EPYC).", "The learned potential PET-OMat, finite-difference Hessian to precondition DFT's relaxation (68 atoms): 27 s on 4 vCPUs (AMD EPYC).", "VASP, rVV10 relaxation, unfinished (68 atoms, 8 k-points, spin-polarised): 5.0 h on 32 vCPUs (AMD EPYC).", "Together these used 200 vCPU-hours."]}}